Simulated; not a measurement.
{"formula": "CePdIn2", "space_group": "Cmcm", "property": "relaxed structure and formation energy", "method": {"name": "r²SCAN", "program": "dft", "known_error": "On alloys and other crystals with few anions or none in our tests, it missed measured formation enthalpies by 0.05 eV per atom and volumes by 1.5% on average."}, "notes": ["A learned potential took the relaxation's first steps, and DFT finished it. No distortion of lower symmetry was looked for, except any that an order of spins or orbitals brings, so the crystal may be unstable against one.", "The hull is built from a list of measured and predicted phases of these elements, in the same method. Most of those were relaxed by a learned potential and then loosely by DFT, which in a few left the potential's cell as it was.", "In our tests the cohesive energies of 22 transition metals missed by 0.4 eV per atom on average, and a compound carries its elements' errors in proportion.", "The states at the Fermi level are averaged over about 0.1 eV.", "r²SCAN leaves the 4f electron of trivalent Ce at the Fermi level, which can make an insulator a metal. A partly filled 4f shell has several states in r²SCAN, and a calculation can end in one that is up to 0.1 eV per atom above the lowest.", "r²SCAN can give a metal moments that are too large, or that the real one lacks, and can choose the wrong order.", "The moment on Ce is the spin alone, without the orbital moment, which opposes the spin and is usually larger."], "caution": "Some of these results are doubtful; see the notes after them.", "structure": {"cell": {"a": 4.666, "b": 10.686, "c": 7.478}, "sites": [["Ce", "4c", 0, 0.079, 0.25], ["Pd", "4c", 0, 0.7952, 0.25], ["In", "8f", 0, 0.3617, 0.0504]], "relaxed_in": "r²SCAN", "before_relaxation": {"source": "a calculated one from the Materials Project", "space_group": "Cmcm", "cell": {"a": 4.674, "b": 10.639, "c": 7.538}, "sites": [["Ce", "4c", 0, 0.0795, 0.25], ["Pd", "4c", 0, 0.7953, 0.25], ["In", "8f", 0, 0.3634, 0.0499]]}}, "values": {"formation_energy_eV_per_atom": -0.724, "energy_above_hull_meV_per_atom": 0, "cohesive_energy_eV_per_atom": 3.94, "band_gap_eV": 0.0, "states_at_fermi_level_per_eV_per_atom": 0.68, "unenhanced_sommerfeld_coefficient_mJ_per_K2_per_mol_of_atoms": 1.61, "density_g_per_cm3": 8.48, "volume_Å3_per_atom": 23.31, "magnetic_order": "ferromagnetic", "kind_of_order_is_decided_in_this_method": false, "net_moment_μB_per_formula_unit": 1.31, "dimensions_of_bonding": 3, "is_polar": false, "nearest_neighbours_Å": {"Pd–In": 2.8, "Ce–Pd": 3.03}, "neighbours": {"Ce": "3 Pd (1 at 3.03 and 2 at 3.28 Å) and 10 In (4 at 3.30, 2 at 3.37 and 4 at 3.61 Å)", "Pd": "6 In (2 at 2.80 and 4 at 2.86 Å) and 3 Ce (1 at 3.03 and 2 at 3.28 Å)", "In": "3 Pd (1 at 2.80 and 2 at 2.86 Å), 4 In (1 at 2.98, 1 at 3.05 and 2 at 3.42 Å) and 5 Ce (2 at 3.30, 1 at 3.37 and 2 at 3.61 Å)"}, "lowest_mixture_of_other_formulas": [{"formula": "CePdIn", "space_group": "P-62m", "share_of_atoms": 0.391, "formation_energy_eV_per_atom": -0.834, "structure_is_from": "the Materials Project"}, {"formula": "Ce2Pd3In5", "space_group": "Cmc2_1", "share_of_atoms": 0.326, "formation_energy_eV_per_atom": -0.718, "structure_is_from": "Alexandria"}, {"formula": "Ce5Pd2In19", "space_group": "P4/mmm", "share_of_atoms": 0.283, "formation_energy_eV_per_atom": -0.558, "structure_is_from": "OQMD"}], "energy_above_that_mixture_meV_per_atom": -6}, "measured": ["Measured: saturation moment per atom 0.4 μB (powder, 4.2 K, Faraday balance)."], "notes_on_the_results": {"notes": ["The formation energy is relative to fcc Ce, fcc Pd (ferromagnetic in r²SCAN, unlike the real metal; the moments lower it by about 10 meV per atom) and tetragonal In.", "Learned potentials relaxed some other structures of this formula and put them higher, and DFT didn't calculate them, so one may still be lower. The nearest is in space group I4mm, and is estimated to lie about 10 meV per atom higher.", "The relaxed crystal is itself among the listed phases, one from the Materials Project, and the Materials Project or the COD lists a sample in its space group.", "The magnetic order is undecided, since the lowest states are too close to rank with confidence.", "The magnetic order is in doubt, since the runs that ranked the orders may have filled the orbitals differently."]}, "run_times": {"relaxation_and_ground_state": ["r²SCAN single point, 6 runs (8 atoms): from 42 s (72 k-points, spin-polarised) to 7.2 min (240 k-points, spin-polarised, light settings) on 4 vCPUs (AMD EPYC), summing to 20 min.", "r²SCAN single point, 12 runs (spin-polarised): from 53 s (16 atoms, 120 k-points, light settings) to 44 min (32 atoms, 144 k-points) on 16 vCPUs (AMD EPYC), summing to 68 min.", "r²SCAN single point, 2 runs (32 atoms, spin-polarised): 42 min (147 k-points) and 3.0 h (144 k-points) on 32 vCPUs.", "r²SCAN relaxation, 2 runs (spin-polarised): 2.1 min (8 atoms, 240 k-points, 7 steps) and 22 min (32 atoms, 60 k-points, 4 steps) on 16 vCPUs (AMD EPYC).", "r²SCAN relaxation (32 atoms, 60 k-points, spin-polarised, 4 steps): 2.2 h on 32 vCPUs (Intel Xeon).", "r²SCAN single point with band energies (8 atoms, 540 k-points, bands at 217 k-points, spin-polarised): 2.0 min on 16 vCPUs (AMD EPYC).", "Together these used 215 vCPU-hours."]}}